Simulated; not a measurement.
{"formula": "Hf2Ru3Si4", "space_group": "C2/c", "property": "Bader charges", "method": {"name": "r²SCAN, with Bader's analysis of the density", "program": "our DFT code", "known_error": "In our tests on over 100 crystals, our DFT code's and VASP's mean charges of an element differed by 0.01 e in the median, and by about 0.3 e at most, in perchlorates, where our DFT code's match a calculation with all the electrons."}, "notes": ["Sites are numbered by element in the order of the structure's list, and are given only where an element's atoms differ by 0.05 e or more.", "A Bader charge is not an oxidation state: in a salt it's usually smaller, and in an alloy it also counts how the atoms share the space.", "Our own script averages the atoms' charges, and gives any maximum of the density on a bond between two like atoms of a non-metal or metalloid to those atoms.", "Electrons between the atoms, as in an electride, count as an atom's unless the density has a maximum there.", "The values leave out spin–orbit coupling."], "structure": {"cell": {"a": 18.883, "b": 5.315, "c": 13.227, "beta": 127.57}, "sites": [["Hf", "8f", 0.0738, 0.1287, 0.1488], ["Hf", "8f", 0.1661, 0.3715, 0.8623], ["Ru", "8f", 0.0211, 0.388, 0.9157], ["Ru", "8f", 0.123, 0.143, 0.4328], ["Ru", "8f", 0.2379, 0.0873, 0.7198], ["Si", "4e", 0, 0.3725, 0.25], ["Si", "4e", 0, 0.8806, 0.25], ["Si", "8f", 0.1135, 0.3585, 0.6058], ["Si", "8f", 0.1706, 0.2443, 0.0646], ["Si", "8f", 0.2352, 0.1234, 0.3961]], "relaxed_in": "r²SCAN", "starting_structure": "a calculated one from the Materials Project"}, "values": {"mean_charges_e": {"Hf": 1.64, "Ru": -1.11, "Si": 0.01}, "charges_of_unlike_sites_e": {"Ru1": -1.38, "Ru2": -0.85, "Ru3": -1.1, "Si1": 0.14, "Si2": -0.23, "Si3": 0.24, "Si4": -0.07, "Si5": -0.08}, "mean_basin_volumes_Å3": {"Hf": 13.3, "Ru": 17.6, "Si": 13.0}}, "ground_state": {"method": "r²SCAN", "program": "our DFT code", "energy_above_hull_meV_per_atom": 0, "magnetic_order": "none"}, "run_times": {"this_property": ["Our DFT code, r²SCAN single point with Bader charges (36 atoms, 200 k-points): 1.7 min on 16 vCPUs (AMD EPYC)."]}}